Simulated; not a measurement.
{"formula": "RbMn4O8", "space_group": "C2/m", "property": "relaxed structure and formation energy", "method": {"name": "r²SCAN+U (U = 1.7 eV on Mn)", "program": "dft", "known_error": "On oxides and halides with a U in our tests, it missed measured formation enthalpies by 0.03 eV per atom and volumes by 1% on average. Its competing phases and elements may have used any of our builds. Put on one zero, their energies agreed within 0.13 meV per atom in nine of ten, but about one magnetic run in fifty ended in another state."}, "notes": ["A learned potential took the relaxation's first steps, and DFT finished it. No distortion of lower symmetry was looked for, except any that an order of spins or orbitals brings, so the crystal may be unstable against one.", "The hull is built from a list of measured and predicted phases of these elements, in the same method. Most of those were relaxed by a learned potential and then loosely by DFT, which in a few left the potential's cell as it was.", "The energies of the metals with a U, and of O₂, F₂ and Cl₂, each have a shift that is fitted to measured formation enthalpies.", "The states at the Fermi level are averaged over about 0.1 eV.", "A label such as Mn1 counts that element's sites, in the structure's order.", "The formation energy is relative to bcc Rb, Mn's fitted energy and O₂'s fitted energy.", "The relaxed crystal is itself among the listed phases, one from the Materials Project.", "r²SCAN+U can choose the wrong magnetic order, or give one to a crystal that really has none."], "caution": "Some of these results are doubtful; see the notes after them.", "values": {"formation_energy_eV_per_atom": -1.952, "energy_above_hull_meV_per_atom": 3, "band_gap_eV": 0.0, "states_at_fermi_level_per_eV_per_atom": 0.25, "unenhanced_sommerfeld_coefficient_mJ_per_K2_per_mol_of_atoms": 0.6, "density_g_per_cm3": 5.02, "volume_Å3_per_atom": 11.02, "magnetic_order": "ferromagnetic", "kind_of_order_is_decided_in_this_method": true, "net_moment_μB_per_formula_unit": 13.0, "dimensions_of_bonding": 3, "is_polar": false, "nearest_neighbours_Å": {"Mn–O": 1.9, "Rb–O": 2.92}, "neighbours": {"Rb": "12 O at 2.92 to 3.40 Å and 2 Rb at 2.95 Å", "Mn1 and Mn2": "6 O at 1.90 to 1.98 Å [MnO₆ octahedron, angles 80 to 101°]", "O1 and O3": "3 Mn at 1.90 to 1.92 Å and 1 Rb at 3.23 to 3.40 Å", "O2 and O4": "3 Mn at 1.92 to 1.98 Å and 2 Rb at 2.92 to 2.93 Å"}, "shortest_distances_of_other_pairs_Å": {"Mn–Mn": 2.94, "Rb–Mn": 3.62}, "lowest_mixture_of_other_formulas": [{"formula": "RbMn6O12", "space_group": "P-1", "share_of_atoms": 0.731, "formation_energy_eV_per_atom": -1.944, "structure_is_from": "the Materials Project"}, {"formula": "RbMn2O4", "space_group": "Pmmn", "share_of_atoms": 0.269, "formation_energy_eV_per_atom": -1.985, "structure_is_by_analogy": true}], "energy_above_that_mixture_meV_per_atom": 3}, "structure": {"cell": {"a": 13.852, "b": 2.951, "c": 9.828, "beta": 134.5}, "sites": [["Rb", "2a", 0, 0, 0], ["Mn", "4i", 0.1506, 0, 0.4841], ["Mn", "4i", 0.3362, 0, 0.1844], ["O", "4i", 0.0418, 0, 0.7149], ["O", "4i", 0.2925, 0, 0.9442], ["O", "4i", 0.3411, 0, 0.3824], ["O", "4i", 0.3422, 0, 0.6409]], "relaxed_in": "r²SCAN+U (U = 1.7 eV on Mn)", "before_relaxation": {"source": "a calculated one from the Materials Project", "space_group": "C2/m", "cell": {"a": 13.821, "b": 2.934, "c": 9.766, "beta": 134.24}, "sites": [["Rb", "2a", 0, 0, 0], ["Mn", "4i", 0.15, 0, 0.4832], ["Mn", "4i", 0.3362, 0, 0.1836], ["O", "4i", 0.0416, 0, 0.7149], ["O", "4i", 0.2927, 0, 0.9444], ["O", "4i", 0.342, 0, 0.3835], ["O", "4i", 0.3425, 0, 0.6412]]}}, "notes_on_the_results": {"notes": ["Through its 6 O, each Mn shares edges with 4 Mn, and corners with 4 Mn (Mn–O–Mn 129 to 130°). That count leaves out Rb.", "Another structure of this formula, one built by analogy with a form of RbCr₄O₈, in space group I4/m, lies 1 meV per atom above the crystal, which counts as a tie, and has nearly the same volume.", "Occupations of the d shells' natural orbitals, out of 1 for each spin, with U = 1.7 eV on Mn: Mn1, majority 0.99 × 3, 0.65, 0.53 and minority 0.27, 0.26, 0.10 × 2, 0.08; Mn2, majority 0.99 × 3, 0.62, 0.53 and minority 0.28, 0.26, 0.11, 0.10, 0.08.", "The electrons with a U may settle in several states, and this is the lowest that a search found in this cell.", "Its Fermi level lies about 0.3 eV above a gap of about 1.2 eV, with 1 electron between them for every 13 atoms.", "The crystal comes out as a metal with its U, which suits insulators: a U favours moments, and an order of charges or orbitals that would open a gap can be missed."]}, "run_times": {"relaxation_and_ground_state": ["r²SCAN+U single point, 13 runs (13 atoms): from 13 s (48 k-points, spin-polarised, light settings) to 35 s (81 k-points, spin-polarised) on 4 vCPUs (Intel Xeon), summing to 4.8 min.", "r²SCAN+U single point, 30 runs (spin-polarised): from 13 s (13 atoms, 192 k-points, light settings) to 2.3 min (26 atoms, 312 k-points) on 16 vCPUs (Intel Xeon), summing to 15 min.", "r²SCAN+U search for the lowest filling of the orbitals, 2 runs (13 atoms, 24 k-points, spin-polarised, light settings): 16 to 24 s each on 4 vCPUs (Intel Xeon).", "r²SCAN+U relaxation, 6 runs (spin-polarised): from 53 s (13 atoms, 300 k-points, 8 steps) to 92 s (13 atoms, 300 k-points, 9 steps) on 16 vCPUs (Intel Xeon), summing to 6.9 min.", "r²SCAN+U single point with band energies, 3 runs (13 atoms, 625 k-points, spin-polarised): from 21 s (bands at 47 k-points) to 64 s (bands at 22 k-points) on 16 vCPUs (Intel Xeon), summing to 2.2 min.", "Together these used 6.7 vCPU-hours."]}}